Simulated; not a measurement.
{"formula": "CsSrUBr6", "space_group": "P-31c", "property": "refractive index and optical absorption", "method": {"name": "r²SCAN+U by independent particles, moved to HSE06's gap, without excitons, local fields, phonons or spin–orbit coupling", "program": "dft", "known_error": "We have no test on magnets, and in our tests on 54 other crystals with direct gaps over 1.2 eV, it missed the refractive index measured below the gap by 3% on average."}, "notes": ["In a magnet one shift for all transitions is crude, and those within an ion's own shell, which colour many such crystals, are missing. With uranium, spin–orbit coupling could lower the edge by anything from almost nothing to about 1.2 eV, and no value from this spectrum is corrected for that. If p, d or f levels of uranium form a band edge, spin–orbit coupling mixes them, which can brighten a weak or forbidden transition, though not one that parity forbids. r²SCAN+U misplaces the f levels of uranium, so the transitions from or to them are unreliable.", "Spin–orbit coupling, which is left out, splits a partly filled f shell, and may change the gap and this spectrum markedly.", "The onsets share the error of HSE06's gap. We have no test on such magnets, and in our tests on four magnetic dioxides of actinides HSE06 missed the measured gap by 0.3 eV on average.", "The remaining notes are on the crystal's structure and ground state.", "The ground state's moments on uranium are the spins alone, without the orbital moments that spin–orbit coupling brings. The real moments on uranium, and their order, may be quite different, or they may vanish.", "In our tests on UO₂, CeO₂ and CeF₃, the gap in r²SCAN+U was about 1 to 3 eV too narrow (against the measured gaps in Chen and Kaltsoyannis, J. Phys. Chem. C 126, 11426, 2022; Lukens et al., Chemical Science, 2023; and Itoh et al., Journal of Luminescence, 2009).", "With spin–orbit coupling a gap in r²SCAN+U is usually too narrow, so it needn't be nearer the real one than the gap without.", "r²SCAN+U can choose the wrong magnetic order, or give one to a crystal that really has none."], "caution": "The crystal's structure or ground state is in some doubt; see the notes after the results.", "structure": {"cell": {"a": 7.856, "c": 15.382}, "sites": [["Cs", "2b", 0, 0, 0], ["Sr", "2c", "1/3", "2/3", 0.25], ["U", "2d", "2/3", "1/3", 0.25], ["Br", "12i", 0.0115, 0.3822, 0.6399]], "relaxed_in": "r²SCAN+U (U = 1 eV on uranium)", "starting_structure": "a calculated one from the Alexandria database"}, "values": {"refractive_index_at_long_wavelengths": 1.67, "electronic_permittivity": 2.78, "refractive_index_at_589_nm": 1.7, "refractive_index_at_589_nm_by_polarisation": {"across c": 1.71, "along c": 1.69}, "birefringence_at_long_wavelengths": 0.013, "birefringence_at_589_nm": 0.015, "abbe_number": 23, "onset_of_direct_absorption_at_1_per_μm_eV": 3.32, "onset_above_band_gap_eV": 0.01, "onset_of_direct_absorption_at_10_per_μm_eV": 3.61, "direct_absorption_at_589_nm_per_μm": 0, "efficiency_of_an_ideal_solar_cell_0.5_μm_thick_by_direct_absorption_percent": 1.6}, "ground_state": {"method": "r²SCAN+U", "program": "dft", "energy_above_hull_meV_per_atom": 31, "magnetic_order": "ferromagnetic", "kind_of_order_is_decided_in_this_method": false}, "notes_on_the_results": {"notes": ["Every transition is moved up by 0.74 eV, which makes the least direct gap 3.32 eV, as in HSE06. That is also its band gap, to within 0.02 eV.", "The transition across r²SCAN+U's least direct gap, at M, is weak: its Kane energy 2|p|²/m is 0.06 eV, as a mean over polarisations. Several states lie at each end, and the Kane energy is summed over those at one end. The first transition at that point whose mean Kane energy is 1 eV or more lies 2.90 eV higher.", "Up to 10 eV, the mean ε₂, smoothed by 0.1 eV, has peaks of 1.1 at 3.7 eV, 3.3 at 7.0 eV and 3.9 at 8.5 eV.", "The remaining notes are on the crystal's structure and ground state.", "The magnetic order is undecided, since the lowest states are too close to rank with confidence. The spins lie 7.9 Å or more apart and hardly couple, so they would be paramagnetic at all but the lowest temperatures."]}, "run_times": {"this_property": ["HSE06 single point with band energies, 2 runs (18 atoms, 12 k-points, bands at 3 k-points, spin-polarised): 3.5 to 3.7 min each on 32 vCPUs (Intel Xeon).", "PBEsol+U single point, 7 runs (18 atoms, 4 k-points, spin-polarised): 17 s to 3.6 min each on 4 vCPUs (Intel Xeon), summing to 16 min.", "PBEsol+U search for the lowest filling of the orbitals (18 atoms, 4 k-points, spin-polarised, light settings): 5.1 min on 4 vCPUs (Intel Xeon).", "r²SCAN+U single point with independent-particle optics, 2 runs (18 atoms, 75 k-points, spin-polarised): 59 s (1 k-point for the optics, 85 empty bands) and 22 min (168 empty bands, k·p interpolation between the k-points) on 16 vCPUs (Intel Xeon).", "Together these used 11 vCPU-hours."]}}